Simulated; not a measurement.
{"formula": "HfZrFeSi2", "space_group": "C2/m", "property": "altermagnetism and spin splitting", "method": {"name": "r²SCAN", "program": "dft", "known_error": "Its classing of a given order agreed with a second analysis for all 137 antiferromagnets in our tests, so it is as sure as the calculated order and structure."}, "notes": ["In the calculated order, spins are opposed in half of the Fe–Fe pairs at 2.96 Å and in all at 3.89 Å. The real crystal's pattern can be another.", "The values leave out spin–orbit coupling.", "The remaining notes are on the crystal's structure and ground state.", "r²SCAN puts the magnetic metals Cr, Fe and Co too low in energy beside many of their compounds, so one that has been made can seem unstable, most of all where that element is among its competing phases.", "r²SCAN can give a metal moments that are too large, or that the real one lacks, and can choose the wrong order."], "values": {"is_altermagnet": false, "largest_spin_moment_within_a_sphere_μB": 1.65}, "structure": {"cell": {"a": 9.849, "b": 3.888, "c": 9.477, "beta": 118.39}, "sites": [["Hf", "4i", 0.0028, 0, 0.3276], ["Zr", "4i", 0.1886, 0, 0.1009], ["Fe", "4i", 0.2784, 0, 0.6289], ["Si", "4i", 0.3558, 0, 0.4298], ["Si", "4i", 0.4873, 0, 0.1227]], "relaxed_in": "r²SCAN", "starting_structure": "a calculated one from the Open Quantum Materials Database"}, "ground_state": {"method": "r²SCAN", "program": "dft", "energy_above_hull_meV_per_atom": 21, "magnetic_order": "antiferromagnetic"}, "notes_on_the_results": {"notes": ["It isn't an altermagnet, since a translation takes one spin's atoms to the other's, which makes the two spins' bands the same at every k-point. None of the orders that were searched is one."]}}